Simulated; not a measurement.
{"material": "amorphous SiO₂/largely crystalline HfO₂ with an oxide layer of 75% Ti and 25% Te", "family": "dipole layers between amorphous silica and largely crystalline hafnia", "design": {"dopant": "Ti", "codopant": "Te", "share": 25}, "added_cations_1e14_per_cm2": {"Te": 1.81, "Ti": 5.44}, "method": "Learned potentials made this structure. NEP89 quenched the two films, and PET-MAD relaxed them, and then, with every mass set to 25 u, melted the middle of the stack at 5000 K, held it at 3200 K for 4.5 ps, cooled it to 1400 K in 9 ps and then to 100 K, and relaxed it. r²SCAN at 500 eV (PAW, Γ point, dipole correction) then relaxed it for up to 12 steps, towards 0.12 eV/Å. Atoms tagged 0 stayed where the potentials put them, and those tagged 2 moved as one body. The undoped stacks' and crystalline oxides' values were calculated beforehand in the DFT code, with the same PAW files. A threshold shift is the vacuum step of a blank, which is the same stack with a layer of HfO₂, less this stack's.", "check_against_measurements": "This method missed its check: for six elements, differences between mean shifts were 0.32 V off, where 0.25 was allowed and predicting no change gives 0.44. That supports a large change's direction, and not its size. The other quantities are unchecked. No measured shift was compared for Te. Measured with Ti alone, in other stacks: about +0.25 V for 1 nm of its oxide (Maeng et al., Applied Physics Letters 96, 082905, 2010).", "limits": "There is no silicon channel, gate metal or fixed charge, and the layer was put at the interface by hand. The potentials have no explicit long-range electrostatics. PET-MAD's energies favour large dipoles more than r²SCAN's do, so it probably exaggerates differences between layers. The slab's free faces can set its gap. The melt's height is fixed by an assumed volume for each oxide, which the added thickness mostly repeats.", "note": "This is one small glass. Its step scatters from glass to glass by 0.6 to 1.2 V, depending on the layer, so only the mean of many is a prediction. A state's shares are as the DFT code divides it among the atoms, and another division would give other shares.", "zero_of_the_shifts": "The blank only adds HfO₂ to HfO₂, which should shift nothing, yet its vacuum step lies 0.26 ± 0.05 V from that of the stack with no layer, for an unknown cause. So the zero of these shifts is unsure by about that much, and those from the blank were mostly more negative than the measured ones.", "threshold_shift_of_all_cells_V": {"mean": -0.373, "standard_error": 0.063, "cells": 126, "mean_from_the_stack_with_no_layer": -0.104}, "r2SCAN": {"vacuum_step_hafnia_less_silica_eV": -0.393, "slab_gap_eV": 2.829, "highest_filled_state_shares": {"O": 0.95, "Si": 0.0, "Hf": 0.05, "Te": 0.0, "Ti": 0.0}, "lowest_empty_state_shares": {"O": 0.19, "Si": 0.0, "Hf": 0.02, "Te": 0.01, "Ti": 0.78}, "threshold_shift_V": -0.623, "largest_force_left_eV_per_angstrom": 0.051, "dopants": {"Te": {"effective_coordination_number": 3.07, "oxygen_bond_angstrom": 1.902, "share_of_its_oxygens_on_Si": 0.33, "share_of_its_oxygens_on_Hf": 0.5}, "Ti": {"effective_coordination_number": 4.64, "oxygen_bond_angstrom": 1.889, "share_of_its_oxygens_on_Si": 0.23, "share_of_its_oxygens_on_Hf": 0.73}}, "Si_O_Si_bridges": 42, "oxygens_on_one_Si": 12, "O_O_bonds": 0}, "structure_from_the_learned_potentials": {"cell_angstrom": [10.5, 10.5, 29.0], "elements": "O Si O O O Si Si Si Si O O Si O O O O Si O O O O O O Si O Si O O O O O Si O O O O Si O O Si O O Si O Si Si O O O Si Si Si Si O Si Si O Si O O O Si Si O O O O O O O O O O Hf O O O Hf Hf Hf O O O Hf O O O O Hf Hf Hf Hf O Hf Hf O O O O O Hf Hf O O O Hf Hf Hf O O O O O O O Hf O O O O O O O Hf O O Hf Hf Hf O O Hf O O O O Hf O O O O O O Hf O O Te O O O Ti Ti O O O Ti O Ti O O O Te O Ti O Ti O O", "tags": "100111011111110000011000110101110111101010111000010100011101000001110001222211122121211111112122112221212221222211121112211212122111221122112212111111111111111111111111", "positions_angstrom": [[5.647, 7.328, 11.646], [4.524, 10.298, 5.732], [1.972, 4.996, 6.278], [3.238, 0.2, 9.52], [2.558, 2.726, 10.063], [5.724, 3.543, 9.759], [3.104, 3.962, 6.848], [0.327, 5.396, 11.152], [4.978, 8.746, 11.23], [1.27, 8.673, 9.808], [0.224, 5.791, 12.692], [1.761, 9.228, 11.264], [3.747, 1.291, 11.935], [7.187, 3.382, 10.45], [4.598, 0.019, 7.37], [3.506, 0.895, 5.068], [0.924, 6.164, 6.743], [7.426, 4.479, 6.125], [9.435, 8.549, 8.442], [1.846, 5.146, 10.591], [9.342, 9.053, 11.743], [1.912, 10.171, 6.673], [0.801, 6.593, 8.312], [9.848, 1.529, 6.076], [1.237, 8.316, 12.478], [7.245, 4.359, 14.208], [3.828, 8.836, 5.507], [8.973, 1.126, 12.21], [4.62, 3.964, 6.181], [9.829, 1.218, 14.706], [4.543, 4.424, 10.514], [0.114, 7.721, 9.237], [3.237, 8.404, 8.026], [3.323, 8.95, 14.875], [6.541, 5.097, 12.91], [6.284, 6.69, 16.216], [3.628, 1.548, 10.314], [7.57, 10.186, 7.325], [7.945, 2.982, 13.764], [2.565, 8.672, 6.552], [0.873, 0.142, 11.32], [9.697, 3.078, 6.482], [8.585, 1.478, 13.746], [7.583, 5.864, 10.542], [6.952, 6.377, 11.956], [2.15, 1.126, 5.951], [9.974, 0.565, 7.389], [9.91, 5.659, 6.359], [6.497, 2.114, 6.712], [3.016, 4.282, 9.89], [7.138, 0.727, 6.141], [9.694, 0.031, 11.232], [8.919, 4.444, 6.83], [8.658, 4.427, 8.449], [4.135, 9.626, 8.654], [8.323, 4.49, 10.029], [5.261, 9.017, 9.637], [5.268, 5.414, 16.058], [6.092, 4.233, 8.327], [3.382, 8.949, 11.449], [2.488, 2.455, 6.847], [8.942, 10.105, 8.207], [6.124, 3.7, 6.784], [1.508, 7.546, 6.069], [8.492, 1.073, 5.296], [9.757, 4.233, 10.759], [9.019, 0.234, 9.732], [10.167, 6.794, 10.512], [3.309, 4.565, 8.313], [6.03, 0.002, 5.196], [0.724, 1.404, 5.219], [5.085, 2.038, 9.727], [3.548, 2.717, 22.114], [5.298, 3.834, 22.395], [0.052, 5.244, 21.913], [5.292, 5.204, 23.864], [8.876, 1.269, 19.991], [7.894, 7.302, 14.948], [8.514, 8.079, 18.604], [7.051, 1.25, 23.504], [7.049, 10.494, 21.923], [7.291, 4.178, 18.188], [1.797, 10.454, 23.876], [6.502, 0.335, 16.22], [7.046, 7.968, 22.106], [3.796, 7.089, 18.9], [1.572, 9.115, 20.237], [7.07, 9.775, 18.102], [3.438, 5.108, 19.457], [5.111, 8.528, 18.527], [0.047, 5.116, 19.697], [5.56, 2.943, 17.955], [3.537, 5.244, 21.913], [3.26, 10.42, 16.291], [8.802, 3.832, 22.398], [8.795, 5.207, 23.865], [1.837, 4.028, 20.258], [6.278, 8.336, 14.274], [8.804, 10.455, 23.875], [5.299, 10.455, 23.878], [5.296, 9.085, 22.405], [7.162, 5.38, 19.795], [3.545, 10.493, 21.921], [5.43, 9.466, 20.212], [0.051, 2.717, 22.116], [3.542, 6.496, 23.499], [1.799, 3.835, 22.402], [8.689, 2.648, 18.56], [0.05, 10.495, 21.917], [0.045, 7.969, 22.108], [5.302, 2.397, 23.924], [1.791, 7.648, 23.928], [1.559, 1.254, 19.658], [6.378, 2.009, 19.492], [6.656, 7.19, 18.917], [3.55, 1.248, 23.504], [8.112, 7.101, 12.833], [9.925, 1.022, 17.696], [3.724, 2.998, 18.895], [1.801, 2.397, 23.932], [5.296, 7.645, 23.926], [8.733, 4.027, 20.266], [6.0, 4.127, 15.294], [7.044, 6.498, 23.494], [4.763, 4.821, 17.468], [7.041, 5.243, 21.909], [7.058, 0.251, 19.935], [8.797, 9.085, 22.401], [0.051, 1.246, 23.505], [4.87, 1.227, 17.016], [5.307, 4.62, 20.149], [0.055, 0.004, 19.726], [7.053, 2.718, 22.111], [8.792, 7.647, 23.925], [7.372, 1.9, 17.03], [2.138, 1.686, 16.893], [1.794, 9.085, 22.402], [3.544, 7.968, 22.114], [3.166, 9.416, 18.022], [10.068, 5.692, 17.64], [1.795, 5.205, 23.875], [8.8, 2.398, 23.931], [4.746, 0.689, 14.613], [0.045, 6.499, 23.498], [8.711, 9.29, 20.212], [1.126, 10.122, 15.924], [5.435, 1.072, 12.919], [1.566, 6.473, 19.618], [8.285, 5.356, 14.912], [2.115, 4.599, 17.678], [1.943, 2.629, 18.639], [0.34, 1.474, 16.221], [5.768, 9.906, 12.082], [5.174, 9.188, 16.552], [1.474, 7.494, 16.842], [4.756, 7.925, 15.12], [8.712, 8.266, 16.582], [0.205, 8.575, 16.255], [8.974, 6.525, 19.773], [7.345, 0.555, 14.329], [0.023, 8.901, 18.283], [0.833, 5.107, 16.365], [0.066, 3.323, 18.676], [10.098, 7.611, 12.704], [0.136, 3.343, 16.048], [1.933, 8.061, 18.787], [4.112, 6.148, 15.184], [9.961, 7.892, 14.558]]}, "structure_after_r2SCAN": {"cell_angstrom": [10.5, 10.5, 29.0], "elements": "O Si O O O Si Si Si Si O O Si O O O O Si O O O O O O Si O Si O O O O O Si O O O O Si O O Si O O Si O Si Si O O O Si Si Si Si O Si Si O Si O O O Si Si O O O O O O O O O O Hf O O O Hf Hf Hf O O O Hf O O O O Hf Hf Hf Hf O Hf Hf O O O O O Hf Hf O O O Hf Hf Hf O O O O O O O Hf O O O O O O O Hf O O Hf Hf Hf O O Hf O O O O Hf O O O O O O Hf O O Te O O O Ti Ti O O O Ti O Ti O O O Te O Ti O Ti O O", "tags": "100111011111110000011000110101110111101010111000010100011101000001110001222211122121211111112122112221212221222211121112211212122111221122112212111111111111111111111111", "positions_angstrom": [[5.586, 7.313, 11.581], [4.524, 10.298, 5.732], [1.972, 4.996, 6.278], [3.233, 0.209, 9.498], [2.551, 2.732, 10.056], [5.719, 3.547, 9.757], [3.104, 3.962, 6.848], [0.314, 5.408, 11.159], [4.959, 8.753, 11.202], [1.258, 8.685, 9.81], [0.188, 5.811, 12.695], [1.734, 9.239, 11.272], [3.752, 1.285, 11.906], [7.181, 3.39, 10.447], [4.598, 0.019, 7.37], [3.506, 0.895, 5.068], [0.924, 6.164, 6.743], [7.426, 4.479, 6.125], [9.435, 8.549, 8.442], [1.832, 5.15, 10.593], [9.317, 9.1, 11.76], [1.912, 10.171, 6.673], [0.801, 6.593, 8.312], [9.848, 1.529, 6.076], [1.206, 8.318, 12.48], [7.132, 4.387, 14.149], [3.828, 8.836, 5.507], [8.907, 1.195, 12.116], [4.62, 3.964, 6.181], [9.806, 1.242, 14.544], [4.537, 4.426, 10.509], [0.113, 7.724, 9.235], [3.237, 8.404, 8.026], [3.153, 9.066, 14.755], [6.48, 5.108, 12.816], [6.105, 6.713, 16.079], [3.621, 1.553, 10.296], [7.57, 10.186, 7.325], [7.851, 3.01, 13.723], [2.565, 8.672, 6.552], [0.853, 0.158, 11.318], [9.697, 3.078, 6.482], [8.518, 1.519, 13.661], [7.562, 5.883, 10.483], [6.902, 6.388, 11.886], [2.15, 1.126, 5.951], [9.974, 0.565, 7.389], [9.91, 5.659, 6.359], [6.497, 2.114, 6.712], [3.008, 4.287, 9.892], [7.138, 0.727, 6.141], [9.673, 0.065, 11.217], [8.919, 4.444, 6.83], [8.658, 4.427, 8.449], [4.135, 9.626, 8.654], [8.312, 4.499, 10.022], [5.264, 9.016, 9.614], [5.071, 5.458, 15.909], [6.092, 4.233, 8.327], [3.362, 8.959, 11.427], [2.488, 2.455, 6.847], [8.942, 10.105, 8.207], [6.124, 3.7, 6.784], [1.508, 7.546, 6.069], [8.492, 1.073, 5.296], [9.739, 4.253, 10.762], [9.011, 0.238, 9.715], [10.158, 6.807, 10.512], [3.309, 4.565, 8.313], [6.03, 0.002, 5.196], [0.724, 1.404, 5.219], [5.079, 2.045, 9.71], [3.276, 2.785, 22.001], [5.026, 3.902, 22.282], [-0.22, 5.312, 21.8], [5.02, 5.273, 23.751], [8.626, 1.322, 19.865], [7.718, 7.35, 14.872], [8.253, 8.14, 18.493], [6.779, 1.319, 23.392], [6.777, 10.562, 21.81], [7.031, 4.241, 18.064], [1.525, 10.522, 23.764], [6.304, 0.365, 16.104], [6.774, 8.036, 21.993], [3.541, 7.144, 18.8], [1.31, 9.176, 20.13], [6.821, 9.83, 18.004], [3.18, 5.174, 19.355], [4.867, 8.579, 18.437], [-0.228, 5.181, 19.592], [5.302, 2.998, 17.829], [3.265, 5.313, 21.8], [3.062, 10.47, 16.242], [8.53, 3.9, 22.285], [8.523, 5.275, 23.752], [1.578, 4.084, 20.139], [6.124, 8.421, 14.205], [8.532, 10.523, 23.762], [5.027, 10.523, 23.765], [5.024, 9.153, 22.292], [6.896, 5.437, 19.679], [3.273, 10.561, 21.808], [5.177, 9.525, 20.108], [-0.221, 2.786, 22.003], [3.27, 6.564, 23.386], [1.527, 3.903, 22.289], [8.421, 2.701, 18.441], [-0.222, 10.563, 21.804], [-0.227, 8.037, 21.996], [5.03, 2.466, 23.812], [1.519, 7.716, 23.815], [1.29, 1.313, 19.554], [6.175, 2.081, 19.347], [6.398, 7.237, 18.792], [3.278, 1.316, 23.392], [8.027, 7.142, 12.773], [9.697, 1.069, 17.578], [3.478, 3.072, 18.784], [1.529, 2.465, 23.819], [5.024, 7.713, 23.814], [8.461, 4.087, 20.148], [5.822, 4.176, 15.154], [6.772, 6.566, 23.381], [4.52, 4.866, 17.298], [6.769, 5.312, 21.796], [6.803, 0.313, 19.83], [8.525, 9.154, 22.288], [-0.221, 1.314, 23.392], [4.652, 1.261, 16.91], [5.045, 4.682, 20.023], [-0.203, 0.057, 19.622], [6.781, 2.787, 21.998], [8.52, 7.716, 23.813], [7.149, 1.948, 16.879], [1.93, 1.752, 16.816], [1.522, 9.154, 22.289], [3.272, 8.036, 22.002], [2.94, 9.486, 17.956], [9.829, 5.765, 17.522], [1.523, 5.274, 23.762], [8.528, 2.466, 23.819], [4.732, 0.726, 14.512], [-0.227, 6.568, 23.386], [8.442, 9.346, 20.1], [0.946, 10.163, 15.888], [5.461, 1.083, 12.839], [1.312, 6.523, 19.529], [8.148, 5.4, 14.864], [1.859, 4.655, 17.568], [1.688, 2.704, 18.566], [0.158, 1.542, 16.143], [5.771, 9.915, 12.012], [4.946, 9.22, 16.461], [1.286, 7.559, 16.772], [4.556, 7.996, 14.99], [8.473, 8.378, 16.467], [0.006, 8.644, 16.203], [8.709, 6.583, 19.65], [7.303, 0.559, 14.236], [-0.232, 8.941, 18.194], [0.588, 5.162, 16.26], [-0.201, 3.389, 18.583], [10.048, 7.634, 12.696], [-0.105, 3.4, 15.978], [1.698, 8.103, 18.7], [3.928, 6.216, 15.032], [9.837, 7.899, 14.524]]}, "run_times": ["melt and quench of 2 cells with the learned potential PET-MAD, 64 runs (168 atoms): 2,744 to 5,994 s each on 4 vCPUs (AMD EPYC, Intel Xeon).", "r²SCAN relaxation, 128 runs (168 atoms): 97 to 1,153 s each on 16 vCPUs (AMD EPYC, Intel Xeon).", "HSE06 single point, 4 runs (168 atoms): 422 to 689 s each on 16 vCPUs (AMD EPYC, Intel Xeon)."]}